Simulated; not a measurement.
{"formula": "HfZrCo4B4", "space_group": "P4/mmm", "property": "orbital make-up of the electronic states", "method": {"name": "r²SCAN, with Löwdin's projections of the states", "program": "our DFT code", "known_error": "In our tests on 61 crystals, our DFT code and VASP agreed within 0.05 eV on a centre and 1 point on a share nine times in ten, but another choice of orbitals often changes a share by 10 to 60% of itself, and typically moves a centre by 0.1 eV, or by 0.3 for an early metal's d and 0.7 for a metal's p."}, "notes": ["Our DFT code projects the states on free atoms' orbitals, made orthogonal by Löwdin's method, and our own script averages over energy, so counts and shares are approximate.", "A shell's centre is the mean energy of the middle 80% of its filled states, over all its element's atoms, and its marks are the means around their 10% and 90% points. Its count includes its share of the bonds, so a formally empty shell has one too.", "Energies are from the Fermi level, and states are counted down to −12 eV, or −17 for Hf 5d, Zr 4d and B 2p. A shell may have gaps between its marks, so its centre is a mean and needn't be a level. Weight in a distant band can pull a mark far out, and the centre too.", "Densities of states are of both spins, and are converged to about 5%, except beside narrow peaks and in dips. Those at the Fermi level are averaged over about 0.1 eV, so beside a steep edge they take in its tail.", "The rest of the states lies in shells that aren't named, such as most elements' outer s, or in no orbital, as between the atoms. Most metals' empty p shells aren't projected on, so their neighbours' counts and shares take in part of that weight.", "These states are calculated without spin–orbit coupling, which would split Hf 5d.", "The remaining notes are on the crystal's structure and ground state.", "r²SCAN puts the magnetic metals Cr, Fe and Co too low in energy beside many of their compounds, so one that has been made can seem unstable, most of all where that element is among its competing phases."], "structure": {"cell": {"a": 3.449, "c": 8.497}, "sites": [["Hf", "1a", 0, 0, 0], ["Zr", "1d", 0.5, 0.5, 0.5], ["Co", "4i", 0, 0.5, 0.2484], ["B", "2g", 0, 0, 0.3798], ["B", "2h", 0.5, 0.5, 0.1163]], "relaxed_in": "r²SCAN", "starting_structure": "a calculated one, made by putting other elements into a structure from the Materials Project or the Crystallography Open Database and relaxing it with the learned potential PET-OMat"}, "values": {"filled_shells": {"Hf 5d": {"electrons_per_atom": 2.9, "centre_eV": -3.54, "lower_mark_eV": -8.3, "upper_mark_eV": -0.7}, "Zr 4d": {"electrons_per_atom": 2.9, "centre_eV": -3.22, "lower_mark_eV": -7.8, "upper_mark_eV": -0.6}, "Co 3d": {"electrons_per_atom": 7.8, "centre_eV": -2.27, "lower_mark_eV": -4.6, "upper_mark_eV": -0.7}, "B 2p": {"electrons_per_atom": 2.7, "centre_eV": -3.9, "lower_mark_eV": -6.9, "upper_mark_eV": -1.3}}, "states_at_the_fermi_level_per_eV_per_atom": 0.32, "mean_states_per_eV_per_atom_in_ranges_from_the_fermi_level": {"−1.5 to 0 eV": 0.92, "−0.3 to 0 eV": 0.39, "0 to 0.3 eV": 0.32, "0 to 1.5 eV": 0.5}, "shares_at_the_fermi_level_percent": {"Co 3d": 55, "B 2p": 14, "Zr 4d": 12, "Hf 5d": 11, "the rest": 8}, "states_at_the_fermi_level_per_eV_per_atom_of_its_element": {"Hf 5d": 0.34, "Zr 4d": 0.39, "Co 3d": 0.43, "B 2p": 0.11}}, "ground_state": {"method": "r²SCAN", "program": "our DFT code", "energy_above_hull_meV_per_atom": 19, "magnetic_order": "none"}, "notes_on_the_results": {"notes": ["Within 1.5 eV of the Fermi level the density of states, per eV and atom and averaged over about 0.1 eV, is highest (1.35) at −0.90 eV. Within 1.5 eV of the Fermi level it is lowest (0.30) at +0.30 eV."]}, "run_times": {"this_property": ["Our DFT code, r²SCAN single point with density of states (10 atoms, 500 k-points, 2,888-point k-mesh for the density of states): 15 s on 16 vCPUs (AMD EPYC)."]}}